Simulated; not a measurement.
{"formula": "NaNd2OsO6", "space_group": "P2_1/c", "property": "infrared spectrum", "method": {"name": "r²SCAN, from the harmonic vibrations at Γ and the Born charges, with those charges from Berry phases, and with the electronic permittivity in HSE06", "program": "our DFT code", "known_error": "In our tests of r²SCAN on 200 measured infrared and Raman lines of 41 crystals, half of the frequencies were within 1.6% and nine in ten within 7%, soft ones worst, but no intensity was compared with a measurement; none of those tests used our PAW files with 4f in the core or was on a magnet."}, "notes": ["In our tests HSE06's electronic permittivity was 5% below the measured one in MnO, and 7 to 25% below PBEsol+U's in four oxides.", "By symmetry, the optical modes are 12Ag + 12Bg, seen in Raman spectra alone; and 17Au + 16Bu, seen in infrared spectra alone.", "Only a few kinds of bond are examined in naming a mode's motion, so it may also stretch others.", "The lines are at their harmonic, transverse frequencies. Stability away from Γ wasn't calculated. Intensities are areas, averaged over directions and for a mole of the formula as it's written. A relative one has the largest as 100, and is null where symmetry forbids the line. Brackets give the direction of the field that is absorbed. Only the main shares of the kinetic energy are given.", "The values leave out spin–orbit coupling.", "The remaining notes are on the crystal's structure and ground state.", "Nd is calculated as trivalent, with its 4f electrons held in the core, so their moment and levels are left out. Its PAW file is pslibrary's, regenerated with an added f projector that was set by agreement with VASP.", "With spin–orbit coupling a gap in r²SCAN is usually too narrow, so it needn't be nearer the real one than the gap without.", "The ground state's values with spin–orbit coupling are our DFT code's without it, plus the changes that VASP finds in r²SCAN, since our DFT code can't add it with our PAW files that hold 4f electrons in the core.", "The magnetic orders were compared without spin–orbit coupling, which is strong on Os, and can change which is lowest.", "r²SCAN can choose the wrong magnetic order, or give one to a crystal that really has none."], "caution": "Some of these results are doubtful; see the notes after them.", "structure": {"cell": {"a": 5.52, "b": 5.935, "c": 9.6, "beta": 124.08}, "sites": [["Na", "2a", 0, 0, 0], ["Nd", "4e", 0.2259, 0.0716, 0.7471], ["Os", "2d", 0.5, 0, 0.5], ["O", "4e", 0.1564, 0.1742, 0.4486], ["O", "4e", 0.2678, 0.7189, 0.433], ["O", "4e", 0.3864, 0.0481, 0.2684]], "relaxed_in": "r²SCAN", "starting_structure": "a measured one from the Crystallography Open Database"}, "values": {"infrared_active_lines": 33, "strongest_line_cm-1": 554, "its_intensity_km_per_mol": 1122, "total_intensity_km_per_mol": 8395, "highest_polar_longitudinal_frequency_cm-1": 689, "lines": [{"frequency_cm-1": 70, "symmetry": "Au (∥ b)", "relative_intensity": 0, "raman_active": false, "kinetic_energy": "Nd 52%, Os 33%"}, {"frequency_cm-1": 97, "symmetry": "Bg", "relative_intensity": null, "raman_active": true, "kinetic_energy": "Nd 88%"}, {"frequency_cm-1": 99, "symmetry": "Au (∥ b)", "relative_intensity": 0, "raman_active": false, "kinetic_energy": "Nd 83%"}, {"frequency_cm-1": 100, "symmetry": "Ag", "relative_intensity": null, "raman_active": true, "kinetic_energy": "Nd 90%"}, {"frequency_cm-1": 103, "symmetry": "Bu (⊥ b)", "relative_intensity": 2, "raman_active": false, "kinetic_energy": "Os 55%, Nd 32%", "motion": "shifts OsO₆ groups"}, {"frequency_cm-1": 122, "symmetry": "Bg", "relative_intensity": null, "raman_active": true, "kinetic_energy": "Nd 76%, O 24%"}, {"frequency_cm-1": 123, "symmetry": "Ag", "relative_intensity": null, "raman_active": true, "kinetic_energy": "Nd 95%"}, {"frequency_cm-1": 127, "symmetry": "Ag", "relative_intensity": null, "raman_active": true, "kinetic_energy": "Nd 82%, O 18%"}, {"frequency_cm-1": 136, "symmetry": "Au (∥ b)", "relative_intensity": 0, "raman_active": false, "kinetic_energy": "Os 70%, O 15%", "motion": "shifts OsO₆ groups"}, {"frequency_cm-1": 138, "symmetry": "Bu (⊥ b)", "relative_intensity": 33, "raman_active": false, "kinetic_energy": "Nd 55%, Os 26%, O 18%", "motion": "stretches Nd–O"}, {"frequency_cm-1": 147, "symmetry": "Au (∥ b)", "relative_intensity": 5, "raman_active": false, "kinetic_energy": "Os 41%, Nd 38%"}, {"frequency_cm-1": 148, "symmetry": "Bu (⊥ b)", "relative_intensity": 0, "raman_active": false, "kinetic_energy": "Nd 42%, Os 33%, Na 16%"}, {"frequency_cm-1": 154, "symmetry": "Bu (⊥ b)", "relative_intensity": 26, "raman_active": false, "kinetic_energy": "Nd 51%, Os 28%, O 18%"}, {"frequency_cm-1": 162, "symmetry": "Bg", "relative_intensity": null, "raman_active": true, "kinetic_energy": "Nd 95%"}, {"frequency_cm-1": 170, "symmetry": "Au (∥ b)", "relative_intensity": 15, "raman_active": false, "kinetic_energy": "Nd 51%, Os 34%"}, {"frequency_cm-1": 216, "symmetry": "Bg", "relative_intensity": null, "raman_active": true, "kinetic_energy": "O 79%, Nd 21%", "motion": "turns OsO₆ groups"}, {"frequency_cm-1": 229, "symmetry": "Au (∥ b)", "relative_intensity": 8, "raman_active": false, "kinetic_energy": "Na 78%"}, {"frequency_cm-1": 230, "symmetry": "Ag", "relative_intensity": null, "raman_active": true, "kinetic_energy": "O 79%, Nd 21%", "motion": "turns OsO₆ groups"}, {"frequency_cm-1": 242, "symmetry": "Bu (⊥ b)", "relative_intensity": 1, "raman_active": false, "kinetic_energy": "Na 83%"}, {"frequency_cm-1": 248, "symmetry": "Ag", "relative_intensity": null, "raman_active": true, "kinetic_energy": "O 94%", "motion": "turns OsO₆ groups"}, {"frequency_cm-1": 252, "symmetry": "Au (∥ b)", "relative_intensity": 6, "raman_active": false, "kinetic_energy": "O 76%, Na 18%", "motion": "bends OsO₆ groups"}, {"frequency_cm-1": 263, "symmetry": "Bu (⊥ b)", "relative_intensity": 16, "raman_active": false, "kinetic_energy": "Na 86%"}, {"frequency_cm-1": 267, "symmetry": "Bg", "relative_intensity": null, "raman_active": true, "kinetic_energy": "O 92%", "motion": "turns OsO₆ groups"}, {"frequency_cm-1": 273, "symmetry": "Au (∥ b)", "relative_intensity": 1, "raman_active": false, "kinetic_energy": "Na 65%, O 21%"}, {"frequency_cm-1": 280, "symmetry": "Bu (⊥ b)", "relative_intensity": 32, "raman_active": false, "kinetic_energy": "O 62%, Na 24%", "motion": "bends OsO₆ groups"}, {"frequency_cm-1": 286, "symmetry": "Bg", "relative_intensity": null, "raman_active": true, "kinetic_energy": "O 95%", "motion": "turns OsO₆ groups"}, {"frequency_cm-1": 287, "symmetry": "Au (∥ b)", "relative_intensity": 0, "raman_active": false, "kinetic_energy": "Na 79%"}, {"frequency_cm-1": 291, "symmetry": "Ag", "relative_intensity": null, "raman_active": true, "kinetic_energy": "O 98%", "motion": "turns OsO₆ groups"}, {"frequency_cm-1": 292, "symmetry": "Bu (⊥ b)", "relative_intensity": 30, "raman_active": false, "kinetic_energy": "O 64%, Na 27%", "motion": "bends OsO₆ groups"}, {"frequency_cm-1": 307, "symmetry": "Bu (⊥ b)", "relative_intensity": 10, "raman_active": false, "kinetic_energy": "O 46%, Na 25%, Os 20%", "motion": "bends OsO₆ groups"}, {"frequency_cm-1": 317, "symmetry": "Au (∥ b)", "relative_intensity": 8, "raman_active": false, "kinetic_energy": "O 88%", "motion": "bends OsO₆ groups"}, {"frequency_cm-1": 329, "symmetry": "Au (∥ b)", "relative_intensity": 44, "raman_active": false, "kinetic_energy": "O 78%, Na 15%", "motion": "bends OsO₆ groups"}, {"frequency_cm-1": 348, "symmetry": "Bu (⊥ b)", "relative_intensity": 8, "raman_active": false, "kinetic_energy": "O 74%, Na 21%", "motion": "bends OsO₆ groups"}, {"frequency_cm-1": 362, "symmetry": "Au (∥ b)", "relative_intensity": 16, "raman_active": false, "kinetic_energy": "O 80%", "motion": "bends OsO₆ groups"}, {"frequency_cm-1": 367, "symmetry": "Ag", "relative_intensity": null, "raman_active": true, "kinetic_energy": "O 99%", "motion": "bends OsO₆ groups"}, {"frequency_cm-1": 376, "symmetry": "Bu (⊥ b)", "relative_intensity": 47, "raman_active": false, "kinetic_energy": "O 90%", "motion": "bends OsO₆ groups"}, {"frequency_cm-1": 389, "symmetry": "Bg", "relative_intensity": null, "raman_active": true, "kinetic_energy": "O 96%", "motion": "bends OsO₆ groups"}, {"frequency_cm-1": 394, "symmetry": "Bu (⊥ b)", "relative_intensity": 99, "raman_active": false, "kinetic_energy": "O 88%", "motion": "bends OsO₆ groups"}, {"frequency_cm-1": 405, "symmetry": "Ag", "relative_intensity": null, "raman_active": true, "kinetic_energy": "O 99%", "motion": "bends OsO₆ groups"}, {"frequency_cm-1": 427, "symmetry": "Bg", "relative_intensity": null, "raman_active": true, "kinetic_energy": "O 98%", "motion": "bends OsO₆ groups"}, {"frequency_cm-1": 430, "symmetry": "Au (∥ b)", "relative_intensity": 60, "raman_active": false, "kinetic_energy": "O 93%", "motion": "bends OsO₆ groups"}, {"frequency_cm-1": 433, "symmetry": "Ag", "relative_intensity": null, "raman_active": true, "kinetic_energy": "O 99%", "motion": "bends OsO₆ groups"}, {"frequency_cm-1": 438, "symmetry": "Au (∥ b)", "relative_intensity": 6, "raman_active": false, "kinetic_energy": "O 93%", "motion": "bends OsO₆ groups"}, {"frequency_cm-1": 484, "symmetry": "Bg", "relative_intensity": null, "raman_active": true, "kinetic_energy": "O 100%", "motion": "bends OsO₆ groups"}, {"frequency_cm-1": 486, "symmetry": "Bu (⊥ b)", "relative_intensity": 5, "raman_active": false, "kinetic_energy": "O 96%", "motion": "bends OsO₆ groups"}, {"frequency_cm-1": 534, "symmetry": "Bu (⊥ b)", "relative_intensity": 21, "raman_active": false, "kinetic_energy": "O 95%", "motion": "stretches Os–O antisymmetrically"}, {"frequency_cm-1": 536, "symmetry": "Au (∥ b)", "relative_intensity": 82, "raman_active": false, "kinetic_energy": "O 93%", "motion": "stretches Os–O antisymmetrically"}, {"frequency_cm-1": 554, "symmetry": "Bu (⊥ b)", "relative_intensity": 100, "raman_active": false, "kinetic_energy": "O 92%", "motion": "stretches Os–O antisymmetrically"}, {"frequency_cm-1": 567, "symmetry": "Ag", "relative_intensity": null, "raman_active": true, "kinetic_energy": "O 100%", "motion": "stretches Os–O antisymmetrically"}, {"frequency_cm-1": 568, "symmetry": "Au (∥ b)", "relative_intensity": 6, "raman_active": false, "kinetic_energy": "O 91%", "motion": "stretches Os–O antisymmetrically"}, {"frequency_cm-1": 570, "symmetry": "Bu (⊥ b)", "relative_intensity": 57, "raman_active": false, "kinetic_energy": "O 90%", "motion": "stretches Os–O antisymmetrically"}, {"frequency_cm-1": 588, "symmetry": "Ag", "relative_intensity": null, "raman_active": true, "kinetic_energy": "O 100%", "motion": "stretches Os–O antisymmetrically"}, {"frequency_cm-1": 591, "symmetry": "Bg", "relative_intensity": null, "raman_active": true, "kinetic_energy": "O 100%", "motion": "stretches Os–O antisymmetrically"}, {"frequency_cm-1": 613, "symmetry": "Au (∥ b)", "relative_intensity": 4, "raman_active": false, "kinetic_energy": "O 90%", "motion": "stretches Os–O antisymmetrically"}, {"frequency_cm-1": 620, "symmetry": "Bg", "relative_intensity": null, "raman_active": true, "kinetic_energy": "O 99%", "motion": "stretches Os–O antisymmetrically"}, {"frequency_cm-1": 699, "symmetry": "Bg", "relative_intensity": null, "raman_active": true, "kinetic_energy": "O 100%", "motion": "stretches Os–O symmetrically"}, {"frequency_cm-1": 706, "symmetry": "Ag", "relative_intensity": null, "raman_active": true, "kinetic_energy": "O 100%", "motion": "stretches Os–O symmetrically"}]}, "ground_state": {"method": "r²SCAN", "program": "our DFT code", "energy_above_hull_meV_per_atom": 0, "magnetic_order_without_4f_moments": "antiferromagnetic"}, "notes_on_the_results": {"notes": ["The second strongest line, at 394 cm⁻¹, is 99% as strong as the strongest, so a small error could make them change places.", "The Born charges, as means over directions and each element's atoms, are 1.21 for Na, 4.05 for Nd, 5.08 for Os and −2.40 for O. A line's dipole needn't follow from the mean Born charges, since their principal values run from −3.89 to −1.31 for O.", "The remaining notes are on the crystal's structure and ground state.", "The ground state's band edges weren't searched for again with spin–orbit coupling, so its gap with that may be too wide.", "Without a U, the gap in r²SCAN of a compound with moments on an open d shell can be several times too narrow."]}, "run_times": {"this_property": ["Our DFT code, r²SCAN finite-difference Γ-point phonons with their ground state (20 atoms, 60 k-points, spin-polarised): 42 min on 16 vCPUs (AMD EPYC).", "Our DFT code, r²SCAN single point with Berry-phase polarisation, 31 runs (20 atoms, 120 k-points, spin-polarised): 20 to 68 s each on 16 vCPUs, summing to 20 min.", "Our DFT code, HSE06 single point (20 atoms, 24 k-points, spin-polarised): 3.6 min on 16 vCPUs (AMD EPYC).", "Our DFT code, HSE06 DFPT permittivity and Born charges with their ground state (20 atoms, 24 k-points, spin-polarised): 22 min on 32 vCPUs (AMD EPYC).", "Together these used 29 vCPU-hours."]}}